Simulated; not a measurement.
{"formula": "CaPtRhO6", "space_group": "P-31c", "property": "Bader charges", "method": {"name": "r²SCAN, with Bader's analysis of the density", "program": "our DFT code", "known_error": "In our tests on over 100 crystals, our DFT code's and VASP's mean charges of an element differed by 0.01 e in the median, and by about 0.3 e at most, in perchlorates, where our DFT code's match a calculation with all the electrons."}, "notes": ["A Bader charge is not an oxidation state: in a salt it's usually smaller, and in an alloy it also counts how the atoms share the space.", "Our own script averages the atoms' charges, and gives any maximum of the density on a bond between two like atoms of a non-metal or metalloid to those atoms.", "Electrons between the atoms, as in an electride, count as an atom's unless the density has a maximum there.", "The values leave out spin–orbit coupling.", "The remaining notes are on the crystal's structure and ground state.", "Without a U, r²SCAN can turn an insulating oxide or halide with moments into a metal.", "The magnetic orders were compared without spin–orbit coupling, which is strong on Rh, and can change which is lowest.", "r²SCAN can give a metal moments that are too large, or that the real one lacks, and can choose the wrong order."], "caution": "The crystal's structure or ground state is in some doubt; see the notes after the results.", "values": {"mean_charges_e": {"Ca": 1.67, "Pt": 1.82, "Rh": 1.85, "O": -0.89}, "mean_basin_volumes_Å3": {"Ca": 12.2, "Pt": 12.0, "Rh": 10.2, "O": 13.4}}, "structure": {"cell": {"a": 5.18, "c": 9.889}, "sites": [["Ca", "2b", 0, 0, 0], ["Pt", "2c", "1/3", "2/3", 0.25], ["Rh", "2d", "2/3", "1/3", 0.25], ["O", "12i", 0.004, 0.368, 0.6428]], "relaxed_in": "r²SCAN", "starting_structure": "a calculated one from the Alexandria database"}, "ground_state": {"method": "r²SCAN", "program": "our DFT code", "energy_above_hull_meV_per_atom": 80, "magnetic_order": "ferromagnetic", "kind_of_order_is_decided_in_this_method": false}, "notes_on_the_results": {"notes": ["The remaining notes are on the crystal's structure and ground state.", "The magnetic order is undecided, since the lowest states are too close to rank with confidence.", "The gap depends on the order: in r²SCAN and on the same k-points, another state, with opposed spins and no net moment, has a gap of 0.22 eV.", "The Rh ions lie on a symmetry axis and, by a rough count from the net moment, may have their d level partly filled, and no run started from a Jahn–Teller distortion that alternates from ion to ion. So r²SCAN could have missed a gap that needs such a distortion, or an order of the orbitals or charges."]}, "run_times": {"this_property": ["Our DFT code, r²SCAN single point with Bader charges (18 atoms, 500 k-points, spin-polarised): 31 s on 16 vCPUs (AMD EPYC)."]}}